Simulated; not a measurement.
{"formula": "C10H11Br3N4NiO", "space_group": "P-1", "property": "relaxed structure and formation energy", "method": {"name": "r²SCAN+rVV10", "program": "dft", "known_error": "On molecular and organic crystals with hydrogen in our tests, none with a Hubbard U, it put 14 formation energies 0.1 eV per atom below their measured enthalpies, and made volumes 5% too small, on average. Its competing phases and elements may have used any of our builds. Put on one zero, their energies agreed within 0.13 meV per atom in nine of ten, but about one magnetic run in fifty ended in another state."}, "notes": ["The hull is built from a list of measured and predicted phases of these elements, in the same method. Most of those were relaxed by a learned potential and then loosely by DFT, which in a few left the potential's cell as it was.", "In our tests the cohesive energies of 22 transition metals missed by 0.4 eV per atom on average, and a compound carries its elements' errors in proportion.", "The formation energy leaves out zero-point energy, which matters with so much hydrogen, and in our tests those of compounds rich in N–H bonds lay 0.06 to 0.19 eV per atom below their measured enthalpies.", "The cohesive energy is relative to free atoms, and not to free molecules.", "An organic compound can lie far above the hull and still keep, since its bonds change only over high barriers.", "The groups are judged by their atoms' distances, and leave out bonds to metals.", "A label such as C1 counts that element's sites, in the structure's order.", "Our list of phases has no other structure of this formula, so none was compared.", "Without a U, the gap in r²SCAN+rVV10 of a compound with moments on an open d shell can be several times too narrow.", "r²SCAN+rVV10 can choose the wrong magnetic order, or give one to a crystal that really has none."], "caution": "Some of these results are doubtful; see the notes after them.", "structure": {"cell": {"a": 8.117, "b": 9.351, "c": 10.509, "alpha": 90.38, "beta": 102.92, "gamma": 112.29}, "sites": [["Ni", "2i", 0.086, 0.1085, 0.1632], ["C", "2i", 0.0125, 0.387, 0.1834], ["C", "2i", 0.0795, 0.5134, 0.826], ["C", "2i", 0.2149, 0.4437, 0.248], ["C", "2i", 0.254, 0.818, 0.9222], ["C", "2i", 0.2653, 0.5702, 0.8865], ["C", "2i", 0.3547, 0.7258, 0.9363], ["C", "2i", 0.3706, 0.9364, 0.2464], ["C", "2i", 0.408, 0.866, 0.6265], ["C", "2i", 0.4232, 0.3188, 0.3225], ["C", "2i", 0.4501, 0.1765, 0.3155], ["O", "2i", 0.0059, 0.0545, 0.3373], ["N", "2i", 0.0745, 0.7632, 0.8641], ["N", "2i", 0.2708, 0.3146, 0.2512], ["N", "2i", 0.3124, 0.05, 0.2359], ["N", "2i", 0.4597, 0.0175, 0.6714], ["H", "2i", 0.0074, 0.3925, 0.7865], ["H", "2i", 0.0541, 0.0546, 0.6488], ["H", "2i", 0.0931, 0.1103, 0.4195], ["H", "2i", 0.2434, 0.4997, 0.3471], ["H", "2i", 0.2926, 0.5327, 0.1923], ["H", "2i", 0.2962, 0.8202, 0.1979], ["H", "2i", 0.3153, 0.9405, 0.9579], ["H", "2i", 0.338, 0.4932, 0.8936], ["H", "2i", 0.3873, 0.0877, 0.6466], ["H", "2i", 0.5002, 0.7747, 0.9836], ["H", "2i", 0.4727, 0.5779, 0.6167], ["Br", "2i", 0.144, 0.1587, 0.9351], ["Br", "2i", 0.1823, 0.7523, 0.5132], ["Br", "2i", 0.2822, 0.2774, 0.6037]], "relaxed_in": "r²SCAN+rVV10", "before_relaxation": {"source": "a measured one from the Crystallography Open Database", "space_group": "P-1", "cell": {"a": 8.483, "b": 9.419, "c": 10.748, "alpha": 90.16, "beta": 107.77, "gamma": 111.4}, "sites": [["Ni", "2i", 0.0793, 0.1034, 0.1662], ["C", "2i", 0.005, 0.382, 0.1802], ["C", "2i", 0.0827, 0.5193, 0.831], ["C", "2i", 0.2041, 0.4392, 0.2533], ["C", "2i", 0.2567, 0.8196, 0.9286], ["C", "2i", 0.2648, 0.5758, 0.8948], ["C", "2i", 0.354, 0.7276, 0.9459], ["C", "2i", 0.3656, 0.9406, 0.2575], ["C", "2i", 0.406, 0.8563, 0.6265], ["C", "2i", 0.4182, 0.3208, 0.3217], ["C", "2i", 0.4498, 0.1802, 0.3204], ["O", "2i", 0.0103, 0.0483, 0.335], ["N", "2i", 0.0806, 0.7695, 0.8677], ["N", "2i", 0.2629, 0.3116, 0.2584], ["N", "2i", 0.3064, 0.05, 0.2466], ["N", "2i", 0.4598, 0.0093, 0.6631], ["H", "2i", 0.0202, 0.4163, 0.7962], ["H", "2i", 0.0534, 0.0397, 0.6475], ["H", "2i", 0.0762, 0.0818, 0.4088], ["H", "2i", 0.2298, 0.4844, 0.3421], ["H", "2i", 0.2684, 0.5179, 0.2088], ["H", "2i", 0.2977, 0.8403, 0.2164], ["H", "2i", 0.318, 0.9233, 0.9616], ["H", "2i", 0.3271, 0.5111, 0.9032], ["H", "2i", 0.3961, 0.064, 0.6405], ["H", "2i", 0.4767, 0.7674, 0.9909], ["H", "2i", 0.4917, 0.5867, 0.6331], ["Br", "2i", 0.1409, 0.16, 0.9463], ["Br", "2i", 0.1738, 0.739, 0.5187], ["Br", "2i", 0.2862, 0.2704, 0.6135]]}}, "values": {"formation_energy_eV_per_atom": -0.189, "energy_above_hull_meV_per_atom": 236, "cohesive_energy_eV_per_atom": 4.66, "band_gap_eV": 2.41, "gap_is_direct": false, "least_direct_gap_eV": 2.43, "density_g_per_cm3": 2.33, "volume_Å3_per_atom": 11.93, "magnetic_order": "ferromagnetic", "kind_of_order_is_decided_in_this_method": false, "net_moment_μB_per_formula_unit": 2.0, "covalent_groups_of_non_metals_per_formula_unit": {"C10H9BrN4": 1, "H2O": 1}, "dimensions_of_bonding": 0, "is_polar": false, "nearest_neighbours_Å": {"O–H": 0.98, "N–H": 1.04, "C–H": 1.08, "C–N": 1.28, "C–Br": 1.85, "Ni–N": 2.0, "H–Br": 2.25, "Ni–Br": 2.52}, "neighbours": {"Ni": "3 N (1 at 2.00, 1 at 2.06 and 1 at 2.10 Å), 1 O at 2.08 Å and 2 Br at 2.52 and 2.56 Å [NiN₃OBr₂ octahedron, angles 80 to 102°]", "C1 and C10": "1 N at 1.34 to 1.38 Å and 2 C at 1.38 to 1.51 Å", "C2, C5 and C6": "1 H at 1.08 Å and 2 C at 1.38 to 1.39 Å (C–C–C 118 to 119°)", "C3": "2 H at 1.10 Å (107° apart), 1 N at 1.44 Å and 1 C at 1.51 Å (N–C–C 109°)", "C4 and C9": "1 H at 1.09 Å, 1 N at 1.28 to 1.34 Å and 1 C at 1.38 to 1.43 Å (N–C–C 115 to 123°)", "C7": "1 H at 1.08 Å and 2 N at 1.31 and 1.36 Å (N–C–N 111°)", "C8": "1 N at 1.36 Å, 1 C at 1.38 Å (N–C–C 106°) and 1 Br at 1.85 Å", "O": "2 H at 0.98 Å (109° apart) and 1 Ni at 2.08 Å", "N1 and N3": "2 C at 1.31 to 1.38 Å (106 to 119° apart) and 1 Ni at 2.06 to 2.10 Å", "N2": "2 C at 1.28 and 1.44 Å (124° apart) and 1 Ni at 2.00 Å", "N4": "1 H at 1.04 Å and 2 C at 1.36 Å (C–N–C 107°)", "H1, H4, H5, H6, H7, H8, H10 and H11": "1 C at 1.08 to 1.10 Å", "H2 and H3": "1 O at 0.98 Å, facing 1 Br at 2.31 to 2.34 Å (O–H···Br 157 to 170°)", "H9": "1 N at 1.04 Å, facing 1 Br at 2.25 Å (N–H···Br 169°)", "Br1": "2 Ni at 2.52 and 2.56 Å (92° apart)", "Br2": "1 C at 1.85 Å", "Br3": "3 H (1 at 2.25, 1 at 2.31 and 1 at 2.34 Å)"}, "shortest_distances_of_other_pairs_Å": {"Ni–C": 2.83, "Ni–Ni": 3.67}, "lowest_mixture_of_other_formulas": [{"formula": "NH4Br", "space_group": "P-43m", "share_of_atoms": 0.333, "formation_energy_eV_per_atom": -0.6, "structure_is_from": "the Materials Project"}, {"formula": "C", "share_of_atoms": 0.317}, {"formula": "Ni(NH3)2Br2", "space_group": "C2/m", "share_of_atoms": 0.244, "formation_energy_eV_per_atom": -0.561, "structure_is_from": "the Materials Project"}, {"formula": "NiCO3", "space_group": "R-3c", "share_of_atoms": 0.056, "formation_energy_eV_per_atom": -1.456, "structure_is_from": "the Materials Project"}, {"formula": "C3H6N6", "space_group": "P2_1/c", "share_of_atoms": 0.028, "formation_energy_eV_per_atom": -0.23}, {"formula": "N2", "space_group": "P4_2/mnm", "share_of_atoms": 0.022, "formation_energy_eV_per_atom": -0.047, "structure_is_from": "the Materials Project"}], "energy_above_that_mixture_meV_per_atom": 236}, "measured": ["Measured at 298 K: a = 8.483 Å, b = 9.419 Å, c = 10.748 Å, α = 90.16°, β = 107.77° and γ = 111.40° (Acta Crystallographica E, 2006; COD 2210814). The relaxed volume is 5.2% smaller. In the measured cell, the relaxed fractional coordinates put every atom but H within 0.15 Å of its measured place, and every H within 0.31 Å. A measured place of H is often rough, above all where it was found with X-rays, which hardly see H and put it too near the atom that it is bonded to."], "notes_on_the_results": {"notes": ["DFT reaches this structure both by itself and after a learned potential has taken the relaxation's first steps. No distortion of lower symmetry was looked for, except any that an order of spins or orbitals brings, so the crystal may be unstable against one.", "Another state ties with parallel spins, which are shown by convention.", "Its volume ends 5% smaller than in the measured structure from which it began. The calculation leaves out thermal and zero-point expansion.", "Through its 1 O, 3 N and 2 Br, Ni shares an edge with 1 Ni. That count leaves out C.", "The strongest bonds, judged by their lengths, form separate Ni₂C₂₀O₂N₈H₂₂Br₄ groups and single Br atoms, and the shortest contact between those is H–Br at 2.25 Å. Between atoms other than H it is O–Br at 3.26 Å.", "The formation energy is relative to ferromagnetic fcc Ni, graphite, O₂ molecules, N₂ molecules, H₂ molecules and solid Br₂.", "The magnetic order is undecided, since the lowest states are too close to rank with confidence.", "The gap depends on the order: in r²SCAN+rVV10 and on the same k-points, another state, with opposed spins and no net moment, has a gap that is 0.05 eV wider.", "The band gap runs from the top of the valence bands at the zone-boundary point k = (0, 0.5, 0) in the majority spin to the bottom of the conduction bands at the zone-boundary point k = (0, 0.5, 0) in the other. The least direct gap within one spin lies at the zone-boundary point k = (0, 0.5, 0). Here k is in the reciprocal axes of the conventional cell."]}, "run_times": {"relaxation_and_ground_state": ["The learned potential PET-OMat, first guess at the structure, which DFT may not use (60 atoms): 24 s on 4 vCPUs (Intel Xeon).", "r²SCAN+rVV10 single point, 32 runs: from 7 s (60 atoms, 12 k-points, spin-polarised, light settings) to 90 s (60 atoms, 60 k-points, spin-polarised, light settings) on 16 vCPUs, summing to 15 min.", "r²SCAN+rVV10 relaxation, 8 runs (spin-polarised): from 16 s (60 atoms, 18 k-points, 2 steps) to 3.8 min (120 atoms, 36 k-points, 2 steps) on 16 vCPUs, summing to 12 min.", "r²SCAN+rVV10 single point with band energies, 2 runs (60 atoms, 72 k-points, spin-polarised): 1.8 min (bands at 70 k-points) and 2.7 min (bands at 23 k-points) on 16 vCPUs (Intel Xeon).", "Together these used 8.5 vCPU-hours."]}}